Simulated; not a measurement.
{"formula": "CaSn2GeTe4", "space_group": "P2/m", "property": "orbital make-up of the electronic states", "method": {"name": "r²SCAN+rVV10, with Löwdin's projections of the states", "program": "our DFT code", "known_error": "In our tests on 61 crystals, our DFT code and VASP agreed within 0.05 eV on a centre and 1 point on a share nine times in ten, but another choice of orbitals often changes a share by 10 to 60% of itself, and typically moves a centre by 0.1 eV, or by 0.3 for an early metal's d and 0.7 for a metal's p."}, "notes": ["Our DFT code projects the states on free atoms' orbitals, made orthogonal by Löwdin's method, and our own script averages over energy, so counts and shares are approximate.", "A shell's centre is the mean energy of the middle 80% of its filled states, over all its element's atoms, and its marks are the means around their 10% and 90% points. Its count includes its share of the bonds, so a formally empty shell has one too.", "Energies are from the valence-band top, and states are counted down to −17 eV. A shell may have gaps between its marks, so its centre is a mean and needn't be a level. Weight in a distant band can pull a mark far out, and the centre too.", "The shares of the highest filled and the lowest empty state are means over any states that are degenerate with them. Those within 0.3 eV can differ, since a flatter band nearby can outweigh that state.", "The rest of the states lies in shells that aren't named, such as most elements' outer s, or in no orbital, as between the atoms. Most metals' empty p shells aren't projected on, so their neighbours' counts and shares take in part of that weight.", "The empty d shell of Ca is projected on for the shares, and not for the counts.", "The d shell of Ca is wide enough to take in part of the neighbours' states, so its weight in the filled states can be too high.", "These states are calculated without spin–orbit coupling, which would split Sn 5p and Te 5p, and could mix or swap the make-up of the band edges.", "The remaining notes are on the crystal's structure and ground state.", "The ground state's two gaps alone don't show whether spin–orbit coupling has inverted the bands.", "With spin–orbit coupling a gap in r²SCAN+rVV10 is usually too narrow, unless the bands are inverted, so it needn't be nearer the real one than the gap without."], "caution": "The crystal's structure or ground state is in some doubt; see the notes after the results.", "values": {"filled_shells": {"Sn 5s": {"electrons_per_atom": 1.9, "centre_eV": -6.29, "lower_mark_eV": -9.4, "upper_mark_eV": -1.0}, "Sn 5p": {"electrons_per_atom": 1.9, "centre_eV": null, "lower_mark_eV": null, "upper_mark_eV": -2.0}, "Ge 4s": {"electrons_per_atom": 1.9, "centre_eV": -7.73, "lower_mark_eV": -10.8, "upper_mark_eV": -1.8}, "Ge 4p": {"electrons_per_atom": 2.1, "centre_eV": null, "lower_mark_eV": null, "upper_mark_eV": -1.7}, "Te 5s": {"electrons_per_atom": 1.8, "centre_eV": -11.49, "lower_mark_eV": -12.3, "upper_mark_eV": -8.4}, "Te 5p": {"electrons_per_atom": 4.6, "centre_eV": -2.85, "lower_mark_eV": -5.8, "upper_mark_eV": -1.2}}, "shares_within_0.3_eV_of_the_valence_band_top_percent": {"Te 5p": 60, "Sn 5s": 24, "Sn 5p": 4, "Ca 3d": 4, "Ge 4p": 3, "Te 5s": 2, "the rest": 3}, "shares_within_0.3_eV_of_the_conduction_band_bottom_percent": {"Sn 5p": 42, "Ge 4p": 41, "Te 5s": 8, "Te 5p": 5, "the rest": 4}, "shares_of_the_highest_filled_state_percent": {"Te 5p": 64, "Sn 5s": 26, "Ge 4p": 3, "Te 5s": 3, "the rest": 4}, "shares_of_the_lowest_empty_state_percent": {"Sn 5p": 43, "Ge 4p": 42, "Te 5s": 10, "Te 5p": 1, "the rest": 4}}, "structure": {"cell": {"a": 7.672, "b": 4.413, "c": 7.689, "beta": 109.41}, "sites": [["Ca", "1a", 0, 0, 0], ["Sn", "1e", 0.5, 0.5, 0], ["Sn", "1g", 0.5, 0, 0.5], ["Ge", "1f", 0, 0.5, 0.5], ["Te", "2m", 0.238, 0, 0.7386], ["Te", "2n", 0.2428, 0.5, 0.2552]], "relaxed_in": "r²SCAN+rVV10", "starting_structure": "a calculated one from the Alexandria database"}, "ground_state": {"method": "r²SCAN+rVV10", "program": "our DFT code", "energy_above_hull_meV_per_atom": 60, "magnetic_order": "none"}, "notes_on_the_results": {"notes": ["Part of Sn 5p lies far down, among the s bands, which pull its lower mark down to −11.0 eV, and can pull its centre too, which comes out at −4.19 eV, so neither is given as a value.", "Part of Ge 4p lies far down, among the s bands, which pull its lower mark down to −10.1 eV, and can pull its centre too, which comes out at −3.94 eV, so neither is given as a value.", "The remaining notes are on the crystal's structure and ground state.", "In r²SCAN+rVV10, a gap as narrow as this crystal's is often half the real one, or less."]}, "run_times": {"this_property": ["Our DFT code, r²SCAN+rVV10 single point with density of states, 2 runs (8 atoms, 112 k-points, 832-point k-mesh for the density of states): 29 to 34 s each on 16 vCPUs (AMD EPYC).", "Of these, the runs added for the analysis of the shells (methods run: r²SCAN+rVV10) used 9.1 vCPU-minutes.", "Of these, the runs added for the analysis of the band edges (methods run: r²SCAN+rVV10) used 7.7 vCPU-minutes.", "A calculation may also rest on runs that weren't added for it."]}}